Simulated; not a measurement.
{"formula": "CuNb13O33", "space_group": "C2/m", "property": "pair of antisites", "of": {"defect": "Cu and Nb on each other's sites", "ends_as": "another defect, in which an exchanged atom lies far from the site that it was given", "charge": 0}, "method": {"name": "r²SCAN supercell, relaxed in a fixed cell", "program": "dft", "known_error": "It wasn't checked against measurement; in seven tests a larger cell changed it by up to 0.34 eV, and may change it by more where the two atoms aren't neighbours or leave their sites."}, "notes": ["Two nearby atoms of unlike elements, from among Cu and Nb, were exchanged in a supercell of 141 atoms that repeats every 11.4 Å, and all atoms were relaxed in the fixed cell.", "Only the neutral defect was calculated, though in a crystal with a gap a charged one may cost less.", "An element's sites are numbered in the order in which the structure lists them.", "The remaining notes are on the crystal's structure and ground state.", "r²SCAN binds monovalent Cu in oxides too weakly against divalent Cu and the metal, by about 0.1 eV for each Cu atom in our test against measurement. So it makes Cu₂O unstable against CuO and Cu, though the real one is stable.", "r²SCAN puts Cu's and Ag's filled d levels too high, so such a compound's gap is typically 0.8 to 1.5 eV too narrow, and can close."], "values": {"energy_to_exchange_two_nearby_atoms_eV": 3.77}, "structure": {"cell": {"a": 22.619, "b": 3.811, "c": 15.502, "beta": 91.55}, "sites": [["Cu", "2a", 0, 0, 0], ["Nb", "2c", 0, 0, 0.5], ["Nb", "4i", 0.0694, 0, 0.7285], ["Nb", "4i", 0.088, 0, 0.1805], ["Nb", "4i", 0.1389, 0, 0.9665], ["Nb", "4i", 0.156, 0, 0.4082], ["Nb", "4i", 0.2242, 0, 0.6384], ["Nb", "4i", 0.2927, 0, 0.8726], ["O", "2d", 0, 0.5, 0.5], ["O", "4i", 0.0125, 0, 0.2116], ["O", "4i", 0.0345, 0, 0.6198], ["O", "4i", 0.0731, 0, 0.0486], ["O", "4i", 0.0825, 0, 0.4531], ["O", "4i", 0.102, 0, 0.8649], ["O", "4i", 0.129, 0, 0.2896], ["O", "4i", 0.1526, 0, 0.6931], ["O", "4i", 0.1821, 0, 0.113], ["O", "4i", 0.1959, 0, 0.5267], ["O", "4i", 0.2235, 0, 0.9307], ["O", "4i", 0.2512, 0, 0.3624], ["O", "4i", 0.2664, 0, 0.7637], ["O", "4i", 0.3201, 0, 0.5989], ["O", "4i", 0.3456, 0, 0.0028], ["O", "4i", 0.3884, 0, 0.8336], ["O", "4i", 0.4294, 0, 0.2536]], "relaxed_in": "r²SCAN", "starting_structure": "a measured one from the Crystallography Open Database"}, "ground_state": {"method": "r²SCAN", "program": "dft", "energy_above_hull_meV_per_atom": 3, "magnetic_order": "none"}, "notes_on_the_results": {"notes": ["The cheapest pair is Cu–Nb4 (3.20 Å), whose exchange takes 3.77 eV.", "The exchanged Nb ends 0.9 Å from the site that it was given, so the energy is that of what the swap turns into, and not of a plain pair of antisites. The distances that shorten by 0.4 Å or more, to under 3.6 Å, are 1 Nb–O from 3.16 to 1.86 Å, 1 Nb–O from 3.28 to 2.32 Å, 1 Nb–Nb from 4.53 to 3.55 Å and 1 O–O from 3.60 to 3.10 Å. One Nb atom moves by 0.9 Å.", "The exchanged atoms' moments: Cu +0.7 μB, against +0.0 on its own site. Each is counted in a sphere whose size follows the atom's shortest bond, so part of a change can come from that. The crystal's gap in r²SCAN is 1.04 eV, and the swap leaves 1.0 electrons in it, about 0.3 eV above the valence band, and 1.0 empty states in it, about 0.6 eV above the valence band.", "A learned potential (PET-OMat) finds the crystal itself ready to distort, which may be its own error, so DFT started from the undistorted crystal. Other minima weren't looked for, and one may be lower. Also relaxed: Cu–Nb3 (3.39 Å), 0.10 eV higher; Cu–Nb7 (5.39 Å), 0.98 eV higher; Cu–Nb5 (7.16 Å), 1.33 eV higher; Cu–Nb6 (7.66 Å), 1.39 eV higher; Cu–Nb2 (4.53 Å), 2.07 eV higher; Cu–Nb1 (7.75 Å), 4.10 eV higher."]}, "run_times": {"this_property": ["Choice of a supercell: 1 s on 16 vCPUs (AMD EPYC).", "The learned potential PET-OMat, relaxations of a supercell with an antisite pair (141 atoms, 7 defect positions): 1.8 min on 16 vCPUs (Intel Xeon).", "r²SCAN relaxation in a fixed cell, 15 runs (141 atoms, 4 k-points): from 84 s (9 steps) to 6.3 min (spin-polarised, 13 steps) on 16 vCPUs (AMD EPYC), summing to 45 min.", "r²SCAN single point, 14 runs: from 41 s (47 atoms, 36 k-points) to 5.4 min (141 atoms, 12 k-points, spin-polarised) on 16 vCPUs (AMD EPYC), summing to 27 min.", "r²SCAN single point (47 atoms, 12 k-points): 25 s on 4 vCPUs (AMD EPYC).", "Together these used 19 vCPU-hours.", "Its runs, timed or not, include those on the perfect crystal."]}}